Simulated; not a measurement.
{"formula": "YSc11", "space_group": "P6/mmm", "property": "a calculation that gave no result", "of": {"calculation": "magnetocrystalline anisotropy", "settings": {"functional": "r2SCAN", "self-consistent": false}}, "method": {"name": "magnetocrystalline anisotropy, for the crystal as relaxed in r²SCAN", "program": "dft"}, "caution": "The crystal's structure or ground state is in some doubt; see the notes after the results.", "structure": {"cell": {"a": 10.524, "c": 3.241}, "sites": [["Y", "1a", 0, 0, 0], ["Sc", "2c", "1/3", "2/3", 0], ["Sc", "3f", 0.5, 0, 0], ["Sc", "6m", 0.1781, 0.3562, 0.5]], "relaxed_in": "r²SCAN", "starting_structure": "a calculated one from the Alexandria database"}, "ground_state": {"method": "r²SCAN", "program": "dft", "energy_above_hull_meV_per_atom": 65, "magnetic_order": "ferromagnetic", "kind_of_order_is_decided_in_this_method": false}, "notes_on_the_results": {"notes": ["The anisotropy is not settled, since the spins' response to spin–orbit coupling could not be solved.", "The remaining notes are on the crystal's structure and ground state.", "The magnetic order is undecided, since the lowest states are too close to rank with confidence. DFT often gives a metal weak moments that the real one lacks, so this one's may not be real."]}, "run_times": {"this_calculation": ["r²SCAN single point with force-theorem magnetic anisotropy, stopped by an error (12 atoms, 192 k-points, spin-polarised): 4.0 min on 16 vCPUs (AMD EPYC)."]}}